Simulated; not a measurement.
{"material": "amorphous Si₇₇Ti₁₂P₁₁ oxide", "family": "silicate glasses and oxynitrides", "design": {"base": "Si", "second": "Ti", "second_percent": 12, "third": "P", "third_percent": 11, "fourth": null, "fourth_percent": 0, "nitrogen": 0}, "nominal_atomic_percent": {"O": 67.27, "P": 3.6, "Si": 25.2, "Ti": 3.93}, "method": "One cell of this glass, which learned potentials quenched from the melt and DFT then relaxed. One cell's values scatter about the glass's. Springs kept the hot anions from pairing. So fast a quench leaves more disorder than a real glass has, and the composition may really crystallise or unmix. VASP then calculated the cells in r²SCAN+rVV10 at one k-point, without spin. A cell counts as relaxed if no force is over 0.15 eV/Å. A learned potential proposes how the ions follow a strain or a field, and directions in which it slides are pinned. That can leave one cell's modulus a fifth too high. The moduli are Voigt's averages, an upper bound. Neighbours are counted within 1.32 times the cation's usual distance to its three nearest anions, and their means are over the cations. The mean bond length averages each kind of bond's median. The formation energy is from the elements' crystals and molecules, whose runs had their own cutoff and k-meshes, with no correction. The electrons' responses are plain r²SCAN's. The spectrum is of independent electrons on a finer mesh, with the empty bands raised by HSE06's shift. Tauc's line is fitted where α is 30,000 to 100,000 per cm, and no gap is given where it ends well below the cells' lowest transitions. The index is at 633 nm, from ε∞ in a finite field, with that spectrum's dispersion.", "check_against_measurements": {"summary": "Against measurements on dense films and bulk glasses of oxides and oxynitrides, this method's mean error, and its root-mean-square error in a change, were: density 1% low and 5% (45 cases); Young's modulus 18% low and 21% (29 cases); index 1% high and 3% (34 cases); dielectric constant κ 3% low and 37% (76 cases); Tauc gap 13% low and 23% (31 cases, and 1 with no value). Over amorphous materials of all sorts, they were 1% high and 2% for 50 bond lengths, and 1% high and 13% for 53 coordination numbers. No formation energy or thermal conductivity was compared.", "properties": {"density": {"bar": "met", "least_change_taken_as_resolved": "12%"}, "Young's modulus": {"bar": "missed, with an error in a change of 21% (23% among films), against a bar of 11% and 64% for predicting no change", "least_change_taken_as_resolved": "26%"}, "refractive index": {"bar": "missed, with an error in a change of 4.1% among films, against a bar of 3.5% and 19% for predicting no change", "least_change_taken_as_resolved": "7%"}, "dielectric constant κ": {"bar": "missed, with an error in a change of 37% (45% among films), against a bar of 15% and 90% for predicting no change", "least_change_taken_as_resolved": "57%"}, "Tauc gap": {"bar": "missed, with an error in a change of 23%, against a bar of 9% and 39% for predicting no change", "least_change_taken_as_resolved": "26%"}, "mean bond length": {"bar": "missed, with an error in a change of 2.7% among films, against a bar of 2% and 22% for predicting no change", "least_change_taken_as_resolved": "4%"}, "mean coordination number": {"bar": "missed, with an error in a change of 13% (15% among films), against a bar of 10% and 69% for predicting no change", "least_change_taken_as_resolved": "17%"}}}, "atoms_in_the_cell": {"O": 68, "P": 4, "Si": 25, "Ti": 4}, "density_g_per_cm3": 2.318, "youngs_modulus_gpa": 56.755, "mean_coordination": 4.091, "mean_bond_length_angstrom": 1.643, "formation_energy_ev_per_atom": -2.931, "static_dielectric_constant": 4.617, "refractive_index": 1.536, "tauc_gap_ev": 4.545, "bulk_modulus_gpa": 26.719, "shear_modulus_gpa": 24.763, "electronic_dielectric_constant": 2.318, "hse06_gap_between_levels_at_gamma_ev": 4.466, "failures": [], "structure_from_the_learned_potential": {"cubic_cell_side_angstrom": 11.483, "positions_angstrom": {"O": [[5.701, 5.203, 10.771], [2.245, 8.743, 8.073], [8.687, 10.767, 7.81], [5.42, 10.447, 4.68], [7.274, 3.234, 10.791], [4.709, 6.03, 2.827], [4.011, 1.069, 6.711], [3.857, 3.692, 2.963], [1.431, 0.769, 6.605], [6.225, 4.185, 4.188], [8.079, 4.22, 6.175], [2.338, 3.051, 7.452], [4.507, 9.209, 9.458], [3.283, 6.911, 9.716], [4.306, 0.042, 10.738], [8.26, 8.962, 0.713], [9.127, 10.972, 1.756], [1.711, 10.378, 1.918], [8.4, 11.107, 10.768], [10.047, 5.218, 10.078], [2.766, 1.764, 9.677], [8.218, 6.091, 0.053], [4.736, 2.661, 11.179], [10.582, 4.828, 7.054], [8.603, 0.978, 5.994], [3.235, 8.227, 2.742], [10.678, 0.492, 8.942], [10.417, 9.906, 11.271], [0.771, 6.246, 9.282], [2.615, 2.561, 4.995], [2.597, 4.353, 9.602], [6.729, 8.872, 2.791], [0.02, 7.411, 7.115], [11.273, 9.44, 8.677], [7.949, 10.175, 5.459], [3.519, 6.659, 5.035], [2.061, 11.054, 4.39], [1.9, 5.661, 0.146], [9.348, 4.037, 0.756], [5.344, 1.633, 8.859], [0.376, 2.857, 9.226], [6.775, 0.245, 2.816], [5.989, 2.774, 6.505], [5.868, 7.631, 5.144], [1.927, 6.018, 2.961], [9.71, 2.167, 10.564], [9.117, 1.382, 3.522], [10.566, 6.099, 0.964], [6.043, 4.032, 1.574], [2.457, 1.468, 2.628], [0.688, 9.736, 6.19], [6.861, 7.125, 9.482], [5.819, 9.854, 0.369], [11.0, 0.261, 4.922], [7.196, 8.39, 7.353], [10.229, 2.817, 5.449], [8.928, 6.714, 8.123], [1.11, 8.03, 1.204], [9.47, 2.715, 8.001], [4.785, 1.501, 3.978], [8.092, 1.82, 1.225], [3.294, 9.196, 0.227], [4.11, 10.978, 2.558], [8.708, 8.784, 9.408], [4.401, 7.479, 7.401], [5.569, 5.361, 6.386], [6.502, 0.195, 6.959], [6.158, 7.362, 0.629]], "P": [[7.924, 7.837, 8.506], [9.055, 10.264, 0.348], [9.6, 5.384, 0.006], [7.944, 11.197, 6.609]], "Si": [[5.316, 0.057, 3.488], [5.888, 3.748, 11.459], [5.476, 1.452, 7.262], [9.817, 1.345, 4.959], [6.696, 8.775, 1.177], [9.54, 3.664, 6.677], [1.961, 3.005, 9.019], [3.339, 6.726, 3.413], [4.492, 9.937, 10.917], [4.825, 6.768, 6.036], [2.12, 5.833, 10.011], [8.611, 2.748, 0.045], [6.49, 4.153, 5.812], [8.246, 0.729, 2.36], [5.26, 4.506, 2.909], [2.539, 11.348, 2.874], [2.395, 8.955, 1.527], [0.72, 8.807, 7.524], [3.606, 8.098, 8.659], [0.91, 11.167, 5.531], [3.414, 2.325, 3.63], [4.301, 1.513, 10.107], [6.73, 6.437, 10.926], [10.445, 2.056, 9.134], [2.615, 1.85, 6.441]], "Ti": [[0.912, 6.299, 1.445], [10.719, 6.18, 8.222], [9.883, 10.345, 9.339], [6.622, 9.122, 4.6]]}}, "structure_relaxed_by_dft": {"cubic_cell_side_angstrom": 11.468, "positions_angstrom": {"O": [[5.676, 5.198, 10.755], [2.239, 8.781, 8.114], [8.678, 10.775, 7.787], [5.395, 10.415, 4.681], [7.26, 3.234, 10.756], [4.712, 6.037, 2.823], [3.998, 1.053, 6.686], [3.87, 3.694, 2.948], [1.414, 0.773, 6.583], [6.227, 4.196, 4.194], [8.069, 4.219, 6.197], [2.34, 3.05, 7.428], [4.536, 9.204, 9.456], [3.277, 6.926, 9.724], [4.276, 0.049, 10.734], [8.262, 8.961, 0.721], [9.144, 10.972, 1.74], [1.71, 10.354, 1.893], [8.402, 11.102, 10.755], [9.972, 5.182, 10.038], [2.756, 1.797, 9.679], [8.198, 6.084, 0.067], [4.736, 2.65, 11.189], [10.571, 4.809, 7.097], [8.562, 0.982, 5.963], [3.228, 8.225, 2.759], [10.691, 0.466, 8.944], [10.409, 9.876, 11.244], [0.723, 6.306, 9.4], [2.617, 2.552, 4.967], [2.561, 4.392, 9.543], [6.714, 8.855, 2.788], [0.134, 7.33, 7.087], [11.182, 9.339, 8.632], [7.93, 10.16, 5.451], [3.505, 6.636, 5.039], [2.042, 11.046, 4.364], [1.969, 5.622, 0.188], [9.318, 4.026, 0.746], [5.322, 1.63, 8.847], [0.367, 2.855, 9.201], [6.788, 0.21, 2.832], [5.975, 2.762, 6.49], [5.851, 7.612, 5.138], [1.928, 6.005, 2.956], [9.701, 2.142, 10.56], [9.117, 1.401, 3.5], [10.564, 6.075, 0.915], [6.064, 4.044, 1.573], [2.465, 1.464, 2.593], [0.696, 9.713, 6.186], [6.878, 7.056, 9.428], [5.837, 9.887, 0.381], [10.96, 0.243, 4.923], [7.163, 8.388, 7.339], [10.213, 2.815, 5.456], [8.984, 6.809, 8.097], [1.135, 7.985, 1.167], [9.443, 2.671, 7.996], [4.793, 1.495, 3.952], [8.045, 1.806, 1.21], [3.327, 9.169, 0.24], [4.109, 10.948, 2.545], [8.604, 8.819, 9.431], [4.371, 7.484, 7.395], [5.556, 5.353, 6.401], [6.485, 0.186, 6.949], [6.141, 7.383, 0.586]], "P": [[7.902, 7.851, 8.492], [9.058, 10.252, 0.344], [9.571, 5.366, 11.459], [7.922, 11.187, 6.59]], "Si": [[5.312, 0.041, 3.48], [5.882, 3.748, 11.447], [5.458, 1.443, 7.248], [9.796, 1.349, 4.947], [6.695, 8.777, 1.171], [9.526, 3.651, 6.696], [1.951, 3.02, 8.993], [3.335, 6.717, 3.414], [4.506, 9.937, 10.913], [4.807, 6.755, 6.043], [2.113, 5.853, 10.035], [8.588, 2.731, 0.036], [6.482, 4.149, 5.819], [8.241, 0.728, 2.351], [5.272, 4.514, 2.906], [2.535, 11.328, 2.848], [2.402, 8.928, 1.521], [0.732, 8.771, 7.511], [3.606, 8.112, 8.667], [0.9, 11.144, 5.516], [3.42, 2.322, 3.601], [4.287, 1.52, 10.104], [6.717, 6.425, 10.896], [10.434, 2.035, 9.129], [2.606, 1.846, 6.416]], "Ti": [[0.922, 6.261, 1.445], [10.733, 6.189, 8.235], [9.855, 10.327, 9.316], [6.603, 9.101, 4.594]]}}, "run_times": ["melt and quench on the learned potential PET-MAD-S 1.6 (with VASP's single points, to correct its pressure), 6 runs (100 to 101 atoms): 6,220 to 9,003 s each on 4 vCPUs (AMD EPYC).", "r²SCAN+rVV10 relaxation in VASP, 6 runs (100 to 101 atoms): 393 to 1,354 s each on 16 vCPUs (AMD EPYC, Intel Xeon).", "r²SCAN response to a field in VASP, 4 runs (100 to 101 atoms): 845 to 2,644 s each on 16 vCPUs (AMD EPYC, Intel Xeon).", "r²SCAN response to a field in VASP (again, by damped steps, as the Born charges had missed their sum rule), 3 runs (100 to 101 atoms): 1,077 to 2,453 s each on 16 vCPUs (AMD EPYC, Intel Xeon).", "r²SCAN+rVV10 force constants in VASP, 4 runs (100 to 101 atoms): 488 to 1,063 s each on 16 vCPUs (AMD EPYC, Intel Xeon).", "r²SCAN+rVV10 elastic constants in VASP, 6 runs (100 to 101 atoms): 833 to 1,657 s each on 16 vCPUs (AMD EPYC, Intel Xeon).", "HSE06 levels in VASP, 4 runs (100 to 101 atoms): 144 to 193 s each on 16 vCPUs (AMD EPYC, Intel Xeon).", "r²SCAN optical spectrum in VASP, 4 runs (100 to 101 atoms): 441 to 672 s each on 16 vCPUs (AMD EPYC, Intel Xeon)."]}